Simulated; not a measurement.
{"formula": "BiTeI", "space_group": "P3m1", "property": "Bader charges", "method": {"name": "r²SCAN+rVV10, with Bader's analysis of the density", "program": "our DFT code", "known_error": "In our tests on over 100 crystals, our DFT code's and VASP's mean charges of an element differed by 0.01 e in the median, and by about 0.3 e at most, in perchlorates, where our DFT code's match a calculation with all the electrons."}, "notes": ["A Bader charge is not an oxidation state: in a salt it's usually smaller, and in an alloy it also counts how the atoms share the space.", "Our own script averages the atoms' charges, and gives any maximum of the density on a bond between two like atoms of a non-metal or metalloid to those atoms.", "The values leave out spin–orbit coupling.", "The remaining notes are on the crystal's structure and ground state.", "The ground state's two gaps alone don't show whether spin–orbit coupling has inverted the bands.", "Without spin–orbit coupling, the gap in r²SCAN+rVV10 of a compound of Pb, Bi or Po can be far wider than the real one, as it is in PbTe and Bi₂Te₃.", "With spin–orbit coupling a gap in r²SCAN+rVV10 is usually too narrow, unless the bands are inverted, so it needn't be nearer the real one than the gap without."], "values": {"mean_charges_e": {"Bi": 0.9, "Te": -0.43, "I": -0.47}, "mean_basin_volumes_Å3": {"Bi": 26.6, "Te": 42.9, "I": 45.7}}, "structure": {"cell": {"a": 4.357, "c": 7.012}, "sites": [["Bi", "1a", 0, 0, 0], ["Te", "1b", "1/3", "2/3", 0.2426], ["I", "1c", "2/3", "1/3", 0.7005]], "relaxed_in": "r²SCAN+rVV10", "starting_structure": "a calculated one from the Materials Project"}, "ground_state": {"method": "r²SCAN+rVV10", "program": "our DFT code", "energy_above_hull_meV_per_atom": 0, "magnetic_order": "none"}, "run_times": {"this_property": ["Our DFT code, r²SCAN+rVV10 single point with Bader charges (3 atoms, 450 k-points): 9 s on 4 vCPUs (AMD EPYC)."]}}